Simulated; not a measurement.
{"formula": "HfVCr", "space_group": "Imma", "property": "Bader charges", "method": {"name": "r²SCAN, with Bader's analysis of the density", "program": "our DFT code", "known_error": "In our tests on over 100 crystals, our DFT code's and VASP's mean charges of an element differed by 0.01 e in the median, and by about 0.3 e at most, in perchlorates, where our DFT code's match a calculation with all the electrons."}, "notes": ["A Bader charge is not an oxidation state: in a salt it's usually smaller, and in an alloy it also counts how the atoms share the space.", "Our own script averages the atoms' charges, and gives any maximum of the density on a bond between two like atoms of a non-metal or metalloid to those atoms.", "Electrons between the atoms, as in an electride, count as an atom's unless the density has a maximum there.", "The values leave out spin–orbit coupling.", "The remaining notes are on the crystal's structure and ground state.", "r²SCAN puts the magnetic metals Cr, Fe and Co too low in energy beside many of their compounds, so one that has been made can seem unstable, most of all where that element is among its competing phases.", "r²SCAN can give a metal moments that are too large, or that the real one lacks, and can choose the wrong order."], "caution": "The crystal's structure or ground state is in some doubt; see the notes after the results.", "structure": {"cell": {"a": 5.069, "b": 5.143, "c": 7.354}, "sites": [["Hf", "4e", 0, 0.25, 0.6259], ["V", "4a", 0, 0, 0], ["Cr", "4c", 0.25, 0.25, 0.25]], "relaxed_in": "r²SCAN", "starting_structure": "a calculated one from the Open Quantum Materials Database"}, "values": {"mean_charges_e": {"Hf": 1.05, "V": -0.2, "Cr": -0.86}, "mean_basin_volumes_Å3": {"Hf": 15.9, "V": 15.0, "Cr": 17.0}}, "ground_state": {"method": "r²SCAN", "program": "our DFT code", "energy_above_hull_meV_per_atom": 32, "magnetic_order": "antiferromagnetic"}, "notes_on_the_results": {"notes": ["The remaining notes are on the crystal's structure and ground state.", "In its magnetic order, a distortion strains the crystal by up to 0.5%, which is averaged out in the structure that is given."]}, "run_times": {"this_property": ["Our DFT code, r²SCAN single point with Bader charges (6 atoms, 10×10×10 k-mesh, spin-polarised): 2.4 min on 16 vCPUs (AMD EPYC)."]}}